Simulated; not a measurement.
{"formula": "ErMgSn", "space_group": "I4/mmm", "property": "optical response and colour of a metal", "method": {"name": "r²SCAN", "program": "our DFT code", "known_error": "In our tests on 21 metals, its reflectance near 633 nm missed the measured one by 4 percentage points in the median, but by 19 to 28 in copper, TiN and AuAl₂, and in an earlier test by 38 in VN."}, "notes": ["The spectrum is that of independent particles, without local fields or spin–orbit coupling. The free electrons' damping isn't calculated, but taken as 0.1 eV. The transitions between bands are smeared by 0.1 eV, and their lifetimes, which would smooth peaks and dips, are left out.", "A reflectance is a flat surface's at normal incidence, and the colour is that of its mirror reflection in daylight. They and ε are means over polarisations. The film is free-standing and has that mean ε, and the sunlight is AM1.5G. The sphere is far smaller than the wavelength, and a value for a range is a mean over photon energy. The dip is the lowest clear local minimum from 390 to 750 nm, and its place is only rough.", "The 4f electrons of Er are held in the core, so every transition from or to them is missing.", "The lowest plasmon is taken as the first energy at which ε₁ rises through zero with an ε₂ under 2, or under 5 if that zero is sharp. The strongest peak of energy loss can lie far higher. Over 8 eV ε₁ often grazes zero, so the plasmon can be many eV wide, and another zero could have counted. Its energy hasn't been tested against measurement.", "The remaining notes are on the crystal's structure and ground state.", "Er is calculated as trivalent, with its 4f electrons held in the core, so their moment and levels are left out. Its PAW file is pslibrary's, regenerated with an added f projector that was set by agreement with VASP.", "The ground state's values with spin–orbit coupling are our DFT code's without it, plus the changes that VASP finds in r²SCAN, since our DFT code can't add it with our PAW files that hold 4f electrons in the core."], "caution": "The crystal's structure or ground state is in some doubt; see the notes after the results.", "values": {"unscreened_plasma_energy_of_free_electrons_eV": 3.22, "least_unscreened_plasma_energy_over_polarisations_eV": 2.21, "polarisation_of_plasmon_and_onset": "across c", "lowest_plasmon_eV": 13.79, "interband_onset_eV": null, "reflectance_percent": {"450 nm": 44, "550 nm": 47, "633 nm": 44, "650 nm": 43}, "permittivity_at_633_nm": {"ε1": 7.1, "ε2": 15}, "dip_in_reflectance": {"wavelength_nm": 670, "reflectance_percent": 43}, "interband_ε2": {"0.5 eV": 29, "0.75 eV": 27, "1 eV": 23, "1.25 eV": 20, "1.5 eV": 18, "2 eV": 16, "3 eV": 14, "5 eV": 8.0}, "colour_CIELAB": {"L*": 74, "a*": -3, "b*": 2, "C*": 4}, "sunlight_absorbed_by_an_opaque_piece_percent": 50, "daylight_through_a_10_nm_film_percent": 27, "width_of_hyperbolic_range_eV": 0.0, "absorption_of_a_small_sphere_in_water_um2_per_um3": {"400 to 700 nm": 14, "700 to 1350 nm": 7.0}, "mean_interband_ε2_from_800_to_2500_nm": 23}, "structure": {"cell": {"a": 4.354, "c": 15.756}, "sites": [["Er", "4e", 0, 0, 0.1666], ["Mg", "4c", 0, 0.5, 0], ["Sn", "4e", 0, 0, 0.363]], "relaxed_in": "r²SCAN", "starting_structure": "a calculated one from the Materials Project"}, "ground_state": {"method": "r²SCAN", "program": "our DFT code", "energy_above_hull_meV_per_atom": 0, "magnetic_order_without_4f_moments": "none"}, "notes_on_the_results": {"notes": ["The free electrons' plasma energy is 3.22 eV (3.6 across c and 2.2 along c). The plasmon is given for light polarised across c, where the crystal conducts best. That polarisation's ε₁ first rises through zero at 1.47 eV, but with an ε₂ of 13 that is too damped to count as a plasmon. The lowest zero that is sharp, or has little loss, is the plasmon at 13.79 eV.", "For light polarised across c, the ε₂ of the transitions between bands is already over 1 at 0.3 eV, the lowest energy that is looked at, so no onset is given. A clear window, in which it stays under 1 just above the plasmon, is looked for only where the plasmon lies under 5 eV.", "At 633 nm, depending on the polarisation, it reflects 42% across c and 49% along c, a contrast of 7 points.", "The absorption of a small sphere of it in water has no strong, clear peak between 0.5 and 5 eV, but rises to 63 μm² per μm³ by 5 eV. The sphere's plasmon needs ε₁ near −3.5 and a small ε₂.", "From 0.38 eV to 1.47 eV, ε₁ is negative for one polarisation and positive for another, and that is the widest of several such stretches. But to count as hyperbolic it has to be larger in size than ε₂ in both, and no such range is 0.05 eV wide. Within that stretch it comes nearest at 0.55 eV, where ε is −13 + 41i across c and 8.1 + 25i along c.", "The remaining notes are on the crystal's structure and ground state.", "Learned potentials relaxed some other structures of this formula and put them higher, and DFT didn't calculate them, so one may still be lower."]}, "run_times": {"this_property": ["Our DFT code, r²SCAN single point with independent-particle optics (6 atoms, 400 k-points, 52 empty bands): 6.5 min on 4 vCPUs (AMD EPYC)."]}}